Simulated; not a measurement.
{"formula": "C14H15Br2NO", "space_group": "P-1", "property": "spin–orbit splittings at the band edges", "method": {"name": "r²SCAN with spin–orbit coupling", "program": "dft", "known_error": "In our tests on 11 semiconductors with no atom heavier than tellurium, r²SCAN's split-off energies were typically 5% under the measured ones (in Carrier and Wei, arXiv:cond-mat/0403409), while its gaps are usually too narrow, and its spin splittings have had only one test against measurement (Sakano et al., arXiv:1205.3005)."}, "notes": ["The bands, and so the gap, were made self-consistent with spin–orbit coupling, with no atom moved.", "The crystal has an inversion, which with time reversal keeps every level twofold, so no band's spins are split.", "Coordinates of k are in the reciprocal axes of the conventional cell.", "The remaining notes are on the crystal's structure and ground state.", "In a crystal of molecules, the gap in r²SCAN+rVV10 was typically 35 to 45% narrower than by G₀W₀ in our tests."], "structure": {"cell": {"a": 5.501, "b": 8.421, "c": 14.466, "alpha": 89.22, "beta": 85.65, "gamma": 74.1}, "sites": [["C", "2i", 0.0116, 0.4674, 0.3424], ["C", "2i", 0.0125, 0.3077, 0.7816], ["C", "2i", 0.0391, 0.6428, 0.3184], ["C", "2i", 0.0611, 0.2327, 0.9699], ["C", "2i", 0.1156, 0.0859, 0.5912], ["C", "2i", 0.1626, 0.6614, 0.0559], ["C", "2i", 0.1795, 0.6259, 0.1495], ["C", "2i", 0.1923, 0.9643, 0.6698], ["C", "2i", 0.2281, 0.5026, 0.592], ["C", "2i", 0.2394, 0.2032, 0.8114], ["C", "2i", 0.2605, 0.1667, 0.9054], ["C", "2i", 0.2828, 0.3255, 0.56], ["C", "2i", 0.4493, 0.9583, 0.7047], ["C", "2i", 0.4669, 0.1215, 0.7471], ["H", "2i", -0.0016, 0.6003, 0.7202], ["H", "2i", 0.0772, 0.9083, 0.4263], ["H", "2i", 0.0464, -0.0081, 0.7276], ["H", "2i", 0.1776, 0.3978, 0.3766], ["H", "2i", 0.1986, 0.8421, 0.6432], ["H", "2i", 0.2103, 0.5847, 0.5324], ["H", "2i", 0.2339, 0.646, 0.3267], ["H", "2i", 0.2459, 0.0446, 0.5302], ["H", "2i", 0.3175, 0.6086, 0.0053], ["H", "2i", 0.3922, 0.5171, 0.6258], ["H", "2i", 0.3671, 0.905, 0.2124], ["H", "2i", 0.436, 0.0858, 0.927], ["H", "2i", 0.4036, 0.0797, 0.3522], ["H", "2i", 0.491, 0.8627, 0.7578], ["H", "2i", 0.4996, 0.2053, 0.6927], ["O", "2i", 0.4457, 0.2558, 0.5], ["N", "2i", 0.1247, 0.2529, 0.6102], ["Br", "2i", 0.0921, 0.1772, 0.0971], ["Br", "2i", 0.4888, 0.4724, 0.1795]], "relaxed_in": "r²SCAN+rVV10", "starting_structure": "a measured one from the Crystallography Open Database"}, "values": {"r²SCAN_gap_without_the_coupling_eV": 3.87, "r²SCAN_gap_with_the_coupling_eV": 3.87, "valence_top_at": "zone-boundary point k = (0, 0.5, −0.5)", "conduction_bottom_at": "near k = (0.04, −0.12, 0.08)", "valence_spin_splitting_meV": 0, "valence_spin_splitting_coefficient_α_eV_Å": 0, "conduction_spin_splitting_meV": 0, "conduction_spin_splitting_coefficient_α_eV_Å": 0}, "ground_state": {"method": "r²SCAN+rVV10", "program": "dft", "energy_above_hull_meV_per_atom": 197, "magnetic_order": "none"}, "notes_on_the_results": {"notes": ["Without the coupling, neither edge is a threefold level that lies clear of the other bands, so no split-off energy is given."]}, "run_times": {"this_property": ["r²SCAN single point, 2 runs (66 atoms): 8 s (16 k-points) and 24 s (80 k-points) on 16 vCPUs (Intel Xeon).", "r²SCAN single point with band energies, 3 runs (66 atoms, 16 k-points): from 14 s (bands at 30 k-points) to 72 s (bands at 82 k-points) on 16 vCPUs (Intel Xeon), summing to 2.2 min.", "r²SCAN+SOC single point with band energies (66 atoms, 16 k-points, with a search for the band edges over many further k-points): 50 s on 16 vCPUs (Intel Xeon).", "Together these used 58 vCPU-minutes."]}}